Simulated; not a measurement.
{"formula": "Sr3Cu2Cd2As4", "space_group": "P-3m1", "property": "pair of antisites", "of": {"defect": "Cd and Cu on each other's sites", "charge": 0}, "method": {"name": "r²SCAN supercell, relaxed in a fixed cell", "program": "dft", "known_error": "It wasn't checked against measurement; in our tests larger cells changed it by up to 0.52 eV, and may change it by more where the two atoms aren't neighbours or leave their sites."}, "notes": ["Two nearby atoms of unlike elements, from among As, Cd, Cu and Sr, were exchanged in a supercell of 77 atoms that repeats every 11.5 Å, and all atoms were relaxed in the fixed cell.", "Only the neutral defect was calculated, though in a crystal with a gap a charged one may cost less.", "An element's sites are numbered in the order in which the structure lists them."], "values": {"energy_to_exchange_two_nearby_atoms_eV": 0.62}, "structure": {"cell": {"a": 4.347, "c": 16.021}, "sites": [["Sr", "1a", 0, 0, 0], ["Sr", "2c", 0, 0, 0.2631], ["Cu", "2d", "1/3", "2/3", 0.1326], ["Cd", "2d", "1/3", "2/3", 0.5609], ["As", "2d", "1/3", "2/3", 0.3819], ["As", "2d", "1/3", "2/3", 0.8684]], "relaxed_in": "r²SCAN", "starting_structure": "a calculated one, made by putting other elements into a structure from the Materials Project or the Crystallography Open Database and relaxing it with the learned potential PET-OMat"}, "ground_state": {"method": "r²SCAN", "program": "dft", "energy_above_hull_meV_per_atom": 13, "magnetic_order": "none"}, "notes_on_the_results": {"notes": ["The cheapest pair that stays exchanged is Cd–Cu (5.52 Å), whose exchange takes 0.62 eV.", "The mean distance to the atoms that were nearest to each site goes from 2.72 to 2.70 Å with Cu on Cd's site (4 As, which end at 2.42 to 3.54 Å) and from 2.51 to 2.65 Å with Cd on Cu's site (3 As). Those atoms are each site's nearest before the swap, and needn't be so afterwards.", "The crystal's gap in r²SCAN is 0.50 eV, and the swap leaves no level deep in it, and no free electrons or holes.", "A learned potential (PET-OMat) gave DFT its first guesses, and found no other low minimum by pushing the atoms around this pair, leaving aside any in which it goes back. Also relaxed: Cu–Sr1 (5.45 Å) from a pushed guess, 3.89 eV higher; Cu–Sr2 (5.44 Å) from its first guess, 3.95 eV higher; Cu–Sr1 (5.45 Å) from its first guess, 4.02 eV higher; Cu–Sr2 (5.44 Å) from a pushed guess, 4.08 eV higher. Cu–Sr2 (3.27 Å), Cu–Sr1 (3.29 Å), As1–Sr2 (3.15 Å), As2–Sr2 (3.28 Å), As2–Sr1 (3.28 Å) and As2–Sr1 (5.44 Å) don't count, since on relaxing one of the two atoms goes back to its own site. Further pairs were relaxed only with that potential, which puts Cd–Sr2 (3.78 Å), As2–Cu (2.51 Å), Cd–Sr1 (7.47 Å) and 5 more higher, though it can misrank them, but can't rule out As2–Sr2 (5.44 Å) and As1–Sr2 (5.37 Å).", "The remaining notes are on the crystal's structure and ground state.", "At its size, the gap in r²SCAN is typically 20 to 40% too narrow, by our tests, and can be under half the real one."]}, "run_times": {"this_property": ["The learned potential PET-OMat, relaxations of a supercell with an antisite pair, 2 runs (77 atoms): 47 s (14 defect positions) and 1.9 min (5 defect positions) on 16 vCPUs.", "r²SCAN relaxation in a fixed cell, 13 runs (77 atoms, 9 k-points): from 2.3 min (4 steps) to 11 min (26 steps) on 16 vCPUs, summing to 78 min.", "r²SCAN single point, 26 runs (77 atoms): from 2.4 min to 8.5 min (both of those: 9 k-points, spin-polarised) on 16 vCPUs, summing to 1.8 h.", "r²SCAN single point, 2 runs (11 atoms): 10 s (63 k-points) and 21 s (168 k-points) on 4 vCPUs (Intel Xeon).", "Together these used 51 vCPU-hours.", "Its runs, timed or not, include those on the perfect crystal."]}}